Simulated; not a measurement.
{"conductor": "Ru (hcp)", "boundary": "(10-12)[1-210] symmetric tilt boundary", "disorientation_deg": 85, "guest": "Sn", "series": ["The resistance that guests add to the (10-12)[1-210] symmetric tilt boundary of Ru (hcp)", "The resistance that Sn adds to conductors' grain boundaries"], "method": "Landauer transmission at zero bias between two semi-infinite perfect crystals, from plane-wave PAW DFT in our DFT code, in r²SCAN, PBEsol and LAK (the meta-GGA of Lebeda, Aschebrock and Kümmel), all on one structure. The junction's potential comes from a slab of 62 atoms, with about 15 Å or more of each crystal, k-points that span 38 Å or more, a Gaussian smearing of 0.1 eV and no search for lower electronic states. Each crystal's potential comes from a bulk run of its own. The plane waves fade out smoothly around 450 eV in r²SCAN, 360 eV in PBEsol and 570 eV in LAK. The conductance per area, G, is averaged over the electrons' energies at 300 K, with the atoms at rest, and is summed over 1,308 inequivalent k-points in r²SCAN, which the program refined. With G₁ and G₂ the perfect crystals' ballistic conductances, the specific resistance is 1/G − (1/G₁ + 1/G₂)/2, a formula that takes the arriving electrons' directions to be randomised. 1 fΩ m² is 10⁻¹⁵ Ω m². Those sizes and methods are of the cell with 5.84 guests per nm². The clean boundary has the same cutoffs, in its own repeat.", "structure_found_by": "The clean boundary is flat, ordered and at 0 K. 2,447 trials on interatomic potentials, ranked by the learned potential PET-MAD, proposed its forms. r²SCAN relaxed the best in a periodic bicrystal, whose boundaries are about 13 Å apart, and this is the lowest that ended soundly, or the simplest that ties with it. It was then set between two perfect crystals at r²SCAN's lattice, which were held at the offset of that bicrystal's grains, and r²SCAN relaxed the 19 Å between them again, in a slab with about 7 Å or more of each. At 1.46 guests per nm², a learned potential proposed the guest's sites, r²SCAN relaxed 6 of them, and the lowest sound one was taken. Each denser cell starts from that site in a smaller repeat, with no new search, so it needn't be the lowest form at its coverage, and whether it would form wasn't calculated. Every cell was relaxed as a bicrystal with guests at one of its two boundaries, whose grains could part and slide, and then between perfect crystals as the clean one was. The guests are an ordered array, and not a random one. The dilute guest had no moment over 0.1 μB, so no cell has spin.", "tests": "On 15 ordered grain boundaries in 11 conductors, 25 Å of each crystal in the slab changed the resistance by at most 0.5%. Relaxing a region about 10 Å thicker around each of those boundaries changed its resistance by at most 2%. As a second code, SIESTA with TBtrans repeated 200 of our smaller ordered boundaries in PBEsol, on the same structures and by the same formula. Of those, 95 had a guest, and 183 were drawn at random. It gave no result on 2 more. Our DFT code's whole resistance differed from SIESTA's by a median 1.3%, and by at most 20%. In seven null tests, in which the guest was the host's own atom in a shaken supercell, the resistance came within 1.5% of the clean boundary's, and our margin for a real change is twice that. Without the refined run, what the guests add in the main method moved by a median 0.2% of the clean boundary's resistance, and by at most 3%, in 51 cells of 19 cases. A null test at copper's coherent twin was then 3.6% off, so without that run the margin is 7% at a boundary that reflects under a tenth.", "lab_check": "We found no usable measurement of what a known amount of an impurity adds to a boundary's resistance. On elemental metals' clean boundaries this method missed its lab check, as in earlier studies, since real polycrystals resisted up to several times as much.", "the_dilute_site": {"about": "In r²SCAN, PBEsol and RPBE, on r²SCAN's structures, scaled to each method's lattice, at a fixed length and at 0 K. A negative energy favours the boundary over the guest's lowest site in the bulk. In 20 tests, twice the area moved such an energy by about 0.04 eV on average (3 to 6% of the mean size), and by 0.2 eV at most. The lab check above isn't of these energies.", "sort": "in place of Ru", "distance_from_the_boundary's_plane_A": 0.0, "segregation_energy_eV": {"r²SCAN": -0.5, "PBEsol": -0.55, "RPBE": -0.5}}, "by_coverage": [{"guests_per_nm2": 1.46, "guests'_spacing_along_their_rows_and_between_those_A": [8.3, 8.2], "doubts": ["Some of these results are doubtful; see the notes after them."], "results": {"r²SCAN": {"specific_resistance_fOhm_m2": 0.606, "conductance_per_fOhm_m2": 0.8473, "perfect_crystal's_ballistic_conductance_per_fOhm_m2": 1.74, "percent_of_channels_reflected": 51.4, "program's_estimate_of_the_k_sum's_error_in_the_conductance_percent": 1.0}, "PBEsol": {"specific_resistance_fOhm_m2": 0.607, "conductance_per_fOhm_m2": 0.8443, "perfect_crystal's_ballistic_conductance_per_fOhm_m2": 1.73, "percent_of_channels_reflected": 51.3, "program's_estimate_of_the_k_sum's_error_in_the_conductance_percent": 1.0}, "LAK": {"specific_resistance_fOhm_m2": 0.611, "conductance_per_fOhm_m2": 0.8451, "perfect_crystal's_ballistic_conductance_per_fOhm_m2": 1.75, "percent_of_channels_reflected": 51.6, "program's_estimate_of_the_k_sum's_error_in_the_conductance_percent": 1.0}}, "clean_boundary's_specific_resistance_fOhm_m2": {"r²SCAN": 0.544, "PBEsol": 0.544, "LAK": 0.55}, "added_resistance_fOhm_m2": {"r²SCAN": 0.062, "PBEsol": 0.063, "LAK": 0.061}, "added_as_percent_of_the_clean": {"r²SCAN": 11, "PBEsol": 12, "LAK": 11}, "agreement": "All 3 methods with a value have it raise the resistance, by 11% to 12%.", "in_r²SCAN": {"guest's_neighbours_within_1.25_times_its_shortest_bonds_A": {"Ru": [2.65, 2.73, 2.73, 2.78, 2.78, 2.78, 2.78, 3.0, 3.0, 3.0, 3.0, 3.01, 3.01]}, "widening_over_the_clean_boundary_A": 0.07, "grains'_slide_from_the_start_A": 0.0, "largest_change_in_a_distance_under_3.5_A_from_the_start_A": 0.02, "guest's_Bader_charge_e": 0.61}, "notes_on_the_results": {"doubts": ["In r²SCAN and PBEsol and LAK this cell or the clean one lacks the second, refined self-consistent run, so their difference is less sure.", "In the transmission's longer slab r²SCAN leaves a force of 0.13 eV/Å on a relaxed atom."]}}, {"guests_per_nm2": 2.92, "guests'_spacing_along_their_rows_and_between_those_A": [5.4, 6.3], "doubts": ["Some of these results are doubtful; see the notes after them."], "results": {"r²SCAN": {"specific_resistance_fOhm_m2": 0.649, "conductance_per_fOhm_m2": 0.8171, "perfect_crystal's_ballistic_conductance_per_fOhm_m2": 1.74, "percent_of_channels_reflected": 53.0, "program's_estimate_of_the_k_sum's_error_in_the_conductance_percent": 0.9}, "PBEsol": {"specific_resistance_fOhm_m2": 0.649, "conductance_per_fOhm_m2": 0.8152, "perfect_crystal's_ballistic_conductance_per_fOhm_m2": 1.73, "percent_of_channels_reflected": 52.9, "program's_estimate_of_the_k_sum's_error_in_the_conductance_percent": 0.9}, "LAK": {"specific_resistance_fOhm_m2": 0.654, "conductance_per_fOhm_m2": 0.8149, "perfect_crystal's_ballistic_conductance_per_fOhm_m2": 1.75, "percent_of_channels_reflected": 53.3, "program's_estimate_of_the_k_sum's_error_in_the_conductance_percent": 0.9}}, "clean_boundary's_specific_resistance_fOhm_m2": {"r²SCAN": 0.544, "PBEsol": 0.544, "LAK": 0.55}, "added_resistance_fOhm_m2": {"r²SCAN": 0.105, "PBEsol": 0.105, "LAK": 0.104}, "added_as_percent_of_the_clean": {"r²SCAN": 19, "PBEsol": 19, "LAK": 19}, "agreement": "All 3 methods with a value have it raise the resistance, by 19%.", "in_r²SCAN": {"guest's_neighbours_within_1.25_times_its_shortest_bonds_A": {"Ru": [2.64, 2.71, 2.71, 2.78, 2.78, 2.78, 2.78, 3.0, 3.01, 3.01, 3.01, 3.03, 3.03]}, "widening_over_the_clean_boundary_A": 0.15, "grains'_slide_from_the_start_A": 0.0, "largest_change_in_a_distance_under_3.5_A_from_the_start_A": 0.11, "guest's_Bader_charge_e": 0.63}, "notes_on_the_results": {"doubts": ["In r²SCAN and PBEsol and LAK this cell or the clean one lacks the second, refined self-consistent run, so their difference is less sure.", "In the transmission's longer slab r²SCAN leaves a force of 0.11 eV/Å on a relaxed atom."]}}, {"guests_per_nm2": 5.84, "guests'_spacing_along_their_rows_and_between_those_A": [2.7, 6.3], "doubts": ["Some of these results are doubtful; see the notes after them."], "results": {"r²SCAN": {"specific_resistance_fOhm_m2": 0.834, "conductance_per_fOhm_m2": 0.7098, "perfect_crystal's_ballistic_conductance_per_fOhm_m2": 1.74, "percent_of_channels_reflected": 59.2, "program's_estimate_of_the_k_sum's_error_in_the_conductance_percent": 0.8}, "PBEsol": {"specific_resistance_fOhm_m2": 0.832, "conductance_per_fOhm_m2": 0.7095, "perfect_crystal's_ballistic_conductance_per_fOhm_m2": 1.73, "percent_of_channels_reflected": 59.0, "program's_estimate_of_the_k_sum's_error_in_the_conductance_percent": 0.8}, "LAK": {"specific_resistance_fOhm_m2": 0.841, "conductance_per_fOhm_m2": 0.7072, "perfect_crystal's_ballistic_conductance_per_fOhm_m2": 1.75, "percent_of_channels_reflected": 59.5, "program's_estimate_of_the_k_sum's_error_in_the_conductance_percent": 0.8}}, "clean_boundary's_specific_resistance_fOhm_m2": {"r²SCAN": 0.544, "PBEsol": 0.544, "LAK": 0.55}, "added_resistance_fOhm_m2": {"r²SCAN": 0.29, "PBEsol": 0.288, "LAK": 0.291}, "added_as_percent_of_the_clean": {"r²SCAN": 53, "PBEsol": 53, "LAK": 53}, "agreement": "All 3 methods with a value have it raise the resistance, by 53%.", "in_r²SCAN": {"guest's_neighbours_within_1.25_times_its_shortest_bonds_A": {"Ru": [2.65, 2.82, 2.82, 2.82, 2.82, 3.07, 3.07, 3.07, 3.07, 3.11, 3.11], "Sn": [2.7, 2.7]}, "widening_over_the_clean_boundary_A": 0.33, "grains'_slide_from_the_start_A": 0.0, "largest_change_in_a_distance_under_3.5_A_from_the_start_A": 0.11, "guest's_Bader_charge_e": 0.44}, "notes_on_the_results": {"doubts": ["In r²SCAN and PBEsol and LAK this cell or the clean one lacks the second, refined self-consistent run, so their difference is less sure.", "In the transmission's longer slab r²SCAN leaves a force of 0.10 eV/Å on a relaxed atom."]}}], "the_boundary": {"about": "In r²SCAN, for the clean boundary in the periodic bicrystal. A bond joins atoms within 3.24 Å. An atom is disturbed if its neighbours lie, as a root mean square, over a tenth of the shortest bond from their places in either grain.", "lattice_constants_A": [2.704, 2.704, 4.262], "energy_J_m2": 0.97, "excess_volume_A3_per_A2": 0.09, "repeat's_area_A2": 17.1, "the_boundary's_plane_is": "a mirror", "disturbed_atoms_per_nm2": 11.7, "net_bonds_missing_per_nm2": 0.0, "shortest_distances_A": {"bicrystal": {"Ru–Ru": 2.53}, "bulk": {"Ru–Ru": 2.64}}}, "structure_at_5.84_guests_per_nm2": {"guest's_place_among_the_atoms_between_counted_from_0": 12, "repeat_in_the_plane_A": [[2.7041, 0.0, 0.0], [0.0, 6.3328, 0.0]], "lower_crystal": {"fills_the_heights_below_A": 3.203, "vectors_A": [[-2.7041, 0.0, 0.0], [0.0, -6.3328, 0.0], [1.352, 1.732, 1.5762]], "atoms_A": [["Ru", -0.001, 4.46, 6.092], ["Ru", 1.351, 3.603, 8.194]]}, "atoms_between_A": [["Ru", -0.001, 4.74, 3.468], ["Ru", 1.351, 2.737, 4.517], ["Ru", 1.352, 0.156, 5.025], ["Ru", -0.001, 4.464, 6.086], ["Ru", -0.001, 1.864, 6.639], ["Ru", 1.352, 6.198, 7.667], ["Ru", 1.352, 3.608, 8.161], ["Ru", 0.0, 1.6, 9.286], ["Ru", 0.0, 5.353, 9.76], ["Ru", 1.352, 3.34, 10.752], ["Ru", 1.352, 0.755, 11.36], ["Ru", 0.0, 2.468, 12.857], ["Sn", 0.0, 5.117, 12.858], ["Ru", 1.352, 0.757, 14.356], ["Ru", 1.352, 3.342, 14.963], ["Ru", 0.0, 5.355, 15.955], ["Ru", 0.0, 1.602, 16.429], ["Ru", 1.352, 3.61, 17.554], ["Ru", 1.352, 6.2, 18.049], ["Ru", 0.0, 1.866, 19.076], ["Ru", 0.0, 4.467, 19.63], ["Ru", 1.352, 0.159, 20.69], ["Ru", 1.352, 2.74, 21.199], ["Ru", 0.0, 4.744, 22.247]], "upper_crystal": {"fills_the_heights_above_A": 22.513, "vectors_A": [[2.7041, 0.0, 0.0], [0.0, 6.3328, 0.0], [-1.352, -1.732, 1.5762]], "atoms_A": [["Ru", 1.352, 3.606, 17.521], ["Ru", 0.0, 4.463, 19.623]]}}, "run_times": ["r²SCAN relaxation between two leads, in our DFT code, 2 runs (42 atoms): 48 to 95 s each on 16 vCPUs (AMD EPYC).", "r²SCAN relaxation of a bicrystal and its third vector, in our DFT code (128 atoms): 354 s on 32 vCPUs (Intel Xeon).", "r²SCAN relaxation of a bicrystal and its third vector, in our DFT code (128 atoms): 11 s on one H200.", "r²SCAN relaxation between two leads, in our DFT code (168 atoms): 28 s on one H100.", "r²SCAN transmission in our DFT code, 2 runs (124 to 248 atoms): 104 to 268 s each on one H100.", "PBEsol transmission in our DFT code, 2 runs (124 to 248 atoms): 99 to 231 s each on one H100.", "LAK transmission in our DFT code, 2 runs (124 to 248 atoms): 107 to 291 s each on one H100.", "r²SCAN transmission in our DFT code, 2 runs (62 atoms): 333 to 3,469 s each on 16 vCPUs (AMD EPYC, Intel Xeon).", "PBEsol transmission in our DFT code, 2 runs (62 atoms): 295 to 1,867 s each on 16 vCPUs (AMD EPYC, Intel Xeon).", "LAK transmission in our DFT code, 2 runs (62 atoms): 379 to 828 s each on 16 vCPUs (AMD EPYC).", "r²SCAN relaxation of a bicrystal and its third vector, in our DFT code, 4 runs (32 to 64 atoms): 30 to 109 s each on 16 vCPUs (AMD EPYC).", "r²SCAN relaxation between two leads, in our DFT code (84 atoms): 103 s on 32 vCPUs (AMD EPYC)."]}